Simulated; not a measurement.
{"formula": "Ge3Si", "space_group": "P-4m2", "property": "effective masses", "method": {"name": "r²SCAN without spin–orbit coupling or phonons, as the bare bands' conductivity masses, averaged over each edge's carriers at 300 K", "program": "The DFT code and BoltzTraP2 26.3.1", "known_error": "In our tests against HSE06 with spin–orbit coupling, r²SCAN's mean masses were 8% off for the electrons of 12 semiconductors and 13% off for the holes of nine, which were mostly too light."}, "notes": ["A carrier's mass is the harmonic mean over directions.", "The distance to the next band is the least at one k-point, among the states within 0.1 eV of the edge.", "Spin–orbit coupling splits a degenerate valence top, and can make the holes' density-of-states mass lighter."], "values": {"electron_mass_mₑ": 0.13, "electron_masses_by_direction_mₑ": {"in the ab plane": 0.13, "along c": 0.13}, "electron_density_of_states_mass_mₑ": 0.22, "effective_density_of_conduction_states_at_300_K_per_cm3": 2.5e+18, "conduction_bottom_at": "R", "distance_to_the_next_conduction_band_eV": 0.46, "hole_mass_mₑ": 0.25, "hole_masses_by_direction_mₑ": {"in the ab plane": 0.24, "along c": 0.26}, "hole_density_of_states_mass_mₑ": 0.66, "effective_density_of_valence_states_at_300_K_per_cm3": 1.3e+19, "valence_top_at": "Γ", "distance_to_the_next_valence_band_eV": 0.0}, "structure": {"cell": {"a": 3.967, "c": 5.604}, "sites": [["Ge", "1a", 0, 0, 0], ["Ge", "2g", 0, 0.5, 0.2557], ["Si", "1c", 0.5, 0.5, 0.5]], "relaxed_in": "r²SCAN", "starting_structure": "an ordered model of a disordered alloy, made by putting other elements into a structure from the Materials Project or the Crystallography Open Database and relaxing it with the learned potential PET-OMat"}, "ground_state": {"method": "r²SCAN", "program": "dft", "energy_above_hull_meV_per_atom": 8, "magnetic_order": "none"}, "notes_on_the_results": {"notes": ["Two bands meet at the valence top.", "The remaining notes are on the crystal's structure and ground state.", "At its size, the gap in r²SCAN is typically 20 to 40% too narrow, by our tests, and can be under half the real one."]}, "run_times": {"this_property": ["r²SCAN single point with band energies, 6 runs (4 atoms, 256 k-points): from 7 s (bands at 233 k-points) to 9 s (bands at 72 k-points) on 4 vCPUs (AMD EPYC), summing to 45 s.", "BoltzTraP2, band interpolation and Boltzmann transport (4 atoms, 6 bands, 773 irreducible k-points): 36 s on 4 vCPUs (AMD EPYC).", "Together these used 5.4 vCPU-minutes."]}}